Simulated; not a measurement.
{"formula": "Sr8As3PBr4", "space_group": "R-3m", "property": "electric field gradients and quadrupole couplings", "method": {"name": "r²SCAN+rVV10", "program": "dft", "known_error": "In our tests on 74 crystals, 83 quadrupole couplings of various elements lay typically 10% from the measured ones, and within 25% four times in five, though small ones can be far off."}, "notes": ["The gradients are for atoms at rest. Vzz is the tensor's principal value of largest size. A coupling is the size of eQVzz/h, for the isotope's tabulated quadrupole moment Q (Stone, IAEA, INDC(NDS)-0833, 2021). A site's number counts its element's sites in the structure's order.", "The remaining notes are on the crystal's structure and ground state.", "The gap in r²SCAN+rVV10 is typically 20 to 30% too narrow, by our tests."], "structure": {"cell": {"a": 9.018, "c": 21.968}, "sites": [["Sr", "6c", 0, 0, 0.2383], ["Sr", "18h", 0.165, 0.835, 0.5711], ["As", "9d", 0.5, 0, 0.5], ["P", "3b", 0, 0, 0.5], ["Br", "3a", 0, 0, 0], ["Br", "9e", 0.5, 0, 0]], "relaxed_in": "r²SCAN+rVV10", "starting_structure": "a calculated one from the Alexandria database"}, "values": {"sites": {"Sr1": {"Vzz_1e21_V_per_m2": 3.72, "asymmetry": 0.0, "isotope": "87Sr", "quadrupole_coupling_size_MHz": 27.4, "highest_NQR_line_MHz": 4.57}, "Sr2": {"Vzz_1e21_V_per_m2": 3.74, "asymmetry": 0.08, "isotope": "87Sr", "quadrupole_coupling_size_MHz": 27.6, "highest_NQR_line_MHz": 4.6}, "As": {"Vzz_1e21_V_per_m2": 4.24, "asymmetry": 0.15, "isotope": "75As", "quadrupole_coupling_size_MHz": 31.9, "highest_NQR_line_MHz": 16.0}, "P": {"Vzz_1e21_V_per_m2": 1.79, "asymmetry": 0.0}, "Br1": {"Vzz_1e21_V_per_m2": -3.64, "asymmetry": 0.0, "Vzz_axis": "along c", "isotope": "79Br", "quadrupole_coupling_size_MHz": 27.2, "highest_NQR_line_MHz": 13.6}, "Br2": {"Vzz_1e21_V_per_m2": -3.11, "asymmetry": 0.26, "Vzz_axis": "along c", "isotope": "79Br", "quadrupole_coupling_size_MHz": 23.2, "highest_NQR_line_MHz": 11.7}}}, "ground_state": {"method": "r²SCAN+rVV10", "program": "dft", "energy_above_hull_meV_per_atom": 1, "magnetic_order": "none"}, "notes_on_the_results": {"notes": ["By Löwdin's projections, Br1's p orbital along the axis of Vzz holds 1.80 electrons, and the two across it 1.80 each on average; Br2's p orbital along the axis of Vzz holds 1.80 electrons, and the two across it 1.80 each on average. These counts move charge from anions to cations, so they compare only between sites with like neighbours, and to about 0.03 electron. In our tests an imbalance of under 0.2 electron followed the gradient poorly."]}, "run_times": {"this_property": ["r²SCAN+rVV10 single point with electric field gradients (16 atoms, 80 k-points): 26 s on 4 vCPUs (Intel Xeon).", "r²SCAN+rVV10 single point (16 atoms, 80 k-points): 25 s on 4 vCPUs (AMD EPYC).", "Together these used 3.4 vCPU-minutes."]}}